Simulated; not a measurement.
{"material": "amorphous SiO₂/largely crystalline HfO₂ with an oxide layer of 50% Pb and 50% Ti", "family": "dipole layers between amorphous silica and largely crystalline hafnia", "design": {"dopant": "Ti", "codopant": "Pb", "share": 50}, "added_cations_1e14_per_cm2": {"Pb": 3.63, "Ti": 3.63}, "method": "Learned potentials made this structure. NEP89 quenched the two films, and PET-MAD relaxed them, and then, with every mass set to 25 u, melted the middle of the stack at 5000 K, held it at 3200 K for 4.5 ps, cooled it to 1400 K in 9 ps and then to 100 K, and relaxed it. r²SCAN at 500 eV (PAW, Γ point, dipole correction) then relaxed it for up to 12 steps, towards 0.12 eV/Å. Atoms tagged 0 stayed where the potentials put them, and those tagged 2 moved as one body. The undoped stacks' and crystalline oxides' values were calculated beforehand in the DFT code, with the same PAW files. A threshold shift is the vacuum step of a blank, which is the same stack with a layer of HfO₂, less this stack's.", "check_against_measurements": "This method missed its check: for six elements, differences between mean shifts were 0.32 V off, where 0.25 was allowed and predicting no change gives 0.44. That supports a large change's direction, and not its size. The other quantities are unchecked. No measured shift was compared for Pb. Measured with Ti alone, in other stacks: about +0.25 V for 1 nm of its oxide (Maeng et al., Applied Physics Letters 96, 082905, 2010).", "limits": "There is no silicon channel, gate metal or fixed charge, and the layer was put at the interface by hand. The potentials have no explicit long-range electrostatics. PET-MAD's energies favour large dipoles more than r²SCAN's do, so it probably exaggerates differences between layers. The slab's free faces can set its gap. The melt's height is fixed by an assumed volume for each oxide, which the added thickness mostly repeats.", "note": "This is one small glass. Its step scatters from glass to glass by 0.6 to 1.2 V, depending on the layer, so only the mean of many is a prediction. A state's shares are as the DFT code divides it among the atoms, and another division would give other shares.", "zero_of_the_shifts": "The blank only adds HfO₂ to HfO₂, which should shift nothing, yet its vacuum step lies 0.26 ± 0.05 V from that of the stack with no layer, for an unknown cause. So the zero of these shifts is unsure by about that much, and those from the blank were mostly more negative than the measured ones.", "threshold_shift_of_all_cells_V": {"mean": -0.456, "standard_error": 0.061, "cells": 127, "mean_from_the_stack_with_no_layer": -0.196}, "r2SCAN": {"vacuum_step_hafnia_less_silica_eV": -0.121, "slab_gap_eV": 2.625, "highest_filled_state_shares": {"Si": 0.0, "O": 0.95, "Hf": 0.05, "Pb": 0.0, "Ti": 0.0}, "lowest_empty_state_shares": {"Si": 0.01, "O": 0.21, "Hf": 0.03, "Pb": 0.0, "Ti": 0.75}, "threshold_shift_V": -0.5, "largest_force_left_eV_per_angstrom": 0.224, "dopants": {"Pb": {"effective_coordination_number": 4.16, "oxygen_bond_angstrom": 2.435, "share_of_its_oxygens_on_Si": 0.43, "share_of_its_oxygens_on_Hf": 0.57}, "Ti": {"effective_coordination_number": 4.62, "oxygen_bond_angstrom": 1.896, "share_of_its_oxygens_on_Si": 0.44, "share_of_its_oxygens_on_Hf": 0.5}}, "Si_O_Si_bridges": 42, "oxygens_on_one_Si": 13, "O_O_bonds": 0}, "structure_from_the_learned_potentials": {"cell_angstrom": [10.5, 10.5, 30.0], "elements": "Si O O Si Si O O O O Si O O O Si O Si O Si O O O O Si O Si Si Si Si O O Si O O O Si Si Si Si O O O O Si O O O Si O O O O O O O O Si O O O O O O O O O Si O Si O Si O Si O O O Hf O O Hf O Hf Hf Hf O O Hf Hf O Hf O O O Hf O Hf O O O O O Hf Hf O O Hf O Hf O O O O O O Hf Hf O O Hf O O O O O Hf O Hf O O O Hf O Hf O O O Hf Hf O O Hf O O O O O Pb O Ti Ti Pb O O Ti O O Pb O Ti O O O O O Pb", "tags": "01111010111010101101110001110011001101001000010100111111110111100010000121221121212121122221121111212221221111211112212212112222221221121211212111111111111111111111", "positions_angstrom": [[6.169, 8.598, 8.794], [0.984, 10.172, 12.019], [9.948, 3.262, 9.873], [0.551, 8.594, 11.836], [7.983, 5.739, 15.429], [3.147, 6.063, 7.035], [3.349, 5.628, 11.198], [7.966, 6.501, 6.292], [5.416, 8.022, 10.109], [10.4, 7.506, 14.763], [6.847, 6.703, 16.006], [3.481, 0.656, 8.455], [8.861, 4.699, 11.779], [1.668, 5.991, 7.726], [5.934, 8.194, 18.578], [1.436, 3.488, 6.426], [3.183, 9.767, 13.449], [2.148, 0.405, 12.949], [7.749, 8.847, 8.986], [1.588, 4.161, 14.153], [5.048, 1.221, 10.469], [1.824, 7.702, 11.475], [9.06, 3.06, 6.772], [9.16, 4.525, 7.416], [2.323, 1.757, 8.643], [10.223, 4.045, 11.288], [7.984, 3.03, 14.339], [1.958, 6.263, 10.76], [2.502, 4.258, 5.413], [5.231, 5.897, 5.635], [8.697, 7.799, 9.813], [9.652, 2.934, 14.654], [0.892, 1.212, 9.164], [1.892, 6.64, 9.205], [6.09, 7.374, 11.444], [0.676, 2.881, 13.906], [6.396, 6.218, 6.779], [4.158, 8.444, 13.767], [6.425, 4.864, 7.716], [9.197, 1.808, 7.805], [5.586, 3.688, 20.964], [5.918, 7.503, 7.635], [6.14, 3.351, 7.139], [2.119, 2.193, 7.09], [5.834, 2.175, 8.209], [2.962, 2.766, 9.77], [3.899, 4.96, 6.063], [3.202, 7.164, 13.886], [10.445, 3.09, 5.832], [4.702, 3.563, 6.39], [5.71, 6.482, 20.639], [2.97, 1.466, 12.061], [0.807, 5.221, 11.124], [0.236, 2.864, 12.313], [5.824, 5.776, 11.726], [3.881, 2.232, 11.016], [4.71, 3.461, 11.642], [8.886, 0.936, 10.295], [7.493, 2.953, 6.257], [4.188, 4.87, 13.718], [7.696, 7.359, 11.066], [9.953, 8.47, 10.621], [1.367, 1.358, 14.048], [9.209, 6.753, 8.623], [0.376, 6.528, 6.805], [5.028, 0.92, 8.874], [5.654, 4.611, 18.195], [9.854, 1.72, 9.288], [5.696, 10.062, 8.374], [9.309, 6.097, 7.175], [1.32, 4.409, 7.786], [4.451, 4.988, 12.168], [7.375, 10.122, 22.769], [9.046, 8.565, 20.919], [2.121, 2.387, 24.535], [5.625, 3.758, 23.059], [5.479, 10.488, 17.252], [7.72, 9.764, 16.284], [3.877, 6.342, 24.162], [2.064, 8.714, 20.892], [2.124, 3.757, 23.062], [9.371, 9.481, 17.467], [9.124, 9.008, 23.062], [8.614, 7.793, 18.291], [5.627, 5.196, 24.586], [6.206, 8.523, 16.589], [0.337, 7.826, 20.342], [7.373, 7.596, 22.578], [0.377, 6.343, 24.162], [0.372, 7.595, 22.578], [9.124, 7.638, 24.535], [5.68, 9.078, 20.895], [4.095, 7.563, 20.335], [5.626, 10.447, 24.585], [1.979, 0.086, 19.341], [7.974, 5.718, 19.499], [0.718, 7.201, 18.28], [0.037, 5.817, 20.214], [2.122, 7.637, 24.537], [0.865, 2.792, 16.434], [2.124, 9.007, 23.063], [7.376, 6.343, 24.161], [3.869, 7.595, 22.579], [3.677, 0.804, 20.266], [0.375, 1.094, 24.16], [0.374, 10.121, 22.772], [7.136, 1.186, 17.375], [2.502, 0.75, 17.551], [0.824, 1.701, 19.819], [7.482, 4.566, 14.412], [0.371, 2.345, 22.576], [3.445, 3.803, 16.156], [3.584, 9.128, 18.974], [9.663, 5.948, 18.288], [6.992, 3.97, 19.547], [9.124, 10.446, 24.585], [3.868, 2.345, 22.576], [3.943, 2.745, 20.406], [0.376, 4.872, 22.772], [2.125, 10.446, 24.586], [2.274, 3.768, 21.002], [5.622, 2.388, 24.531], [3.585, 6.231, 16.409], [7.24, 7.607, 20.113], [2.127, 5.195, 24.587], [3.875, 1.094, 24.16], [9.122, 2.388, 24.531], [3.875, 4.872, 22.772], [5.622, 7.638, 24.534], [9.125, 3.759, 23.06], [3.094, 3.382, 18.603], [7.375, 1.095, 24.158], [3.874, 10.121, 22.772], [8.981, 3.458, 20.864], [8.864, 4.962, 16.599], [5.624, 9.009, 23.061], [5.275, 10.298, 19.253], [7.37, 2.347, 22.575], [5.804, 1.847, 19.107], [0.38, 3.664, 20.28], [9.126, 5.197, 24.585], [10.402, 3.99, 18.357], [7.376, 4.874, 22.77], [7.696, 10.403, 18.907], [8.058, 2.867, 18.247], [8.969, 0.898, 20.598], [3.41, 6.16, 19.111], [2.508, 2.522, 17.043], [9.588, 2.916, 16.916], [2.3, 8.098, 16.846], [4.857, 8.756, 15.176], [7.642, 2.335, 12.91], [3.973, 4.985, 17.79], [1.127, 6.576, 15.266], [0.228, 9.601, 19.054], [7.26, 3.59, 10.874], [9.03, 6.682, 14.64], [2.826, 5.499, 14.82], [10.323, 8.712, 15.875], [9.41, 1.095, 17.162], [7.464, 2.264, 15.657], [5.405, 8.214, 12.663], [10.492, 8.175, 13.276], [8.779, 0.419, 12.375]]}, "structure_after_r2SCAN": {"cell_angstrom": [10.5, 10.5, 30.0], "elements": "Si O O Si Si O O O O Si O O O Si O Si O Si O O O O Si O Si Si Si Si O O Si O O O Si Si Si Si O O O O Si O O O Si O O O O O O O O Si O O O O O O O O O Si O Si O Si O Si O O O Hf O O Hf O Hf Hf Hf O O Hf Hf O Hf O O O Hf O Hf O O O O O Hf Hf O O Hf O Hf O O O O O O Hf Hf O O Hf O O O O O Hf O Hf O O O Hf O Hf O O O Hf Hf O O Hf O O O O O Pb O Ti Ti Pb O O Ti O O Pb O Ti O O O O O Pb", "tags": "01111010111010101101110001110011001101001000010100111111110111100010000121221121212121122221121111212221221111211112212212112222221221121211212111111111111111111111", "positions_angstrom": [[6.169, 8.598, 8.794], [1.174, 10.163, 11.833], [9.964, 3.234, 9.933], [0.584, 8.634, 11.745], [8.014, 5.77, 15.265], [3.147, 6.063, 7.035], [3.52, 5.734, 11.073], [7.966, 6.501, 6.292], [5.468, 8.008, 10.126], [10.374, 7.576, 14.598], [6.899, 6.73, 15.884], [3.481, 0.656, 8.455], [9.078, 4.784, 11.81], [1.668, 5.991, 7.726], [6.032, 8.177, 18.439], [1.436, 3.488, 6.426], [3.281, 9.768, 13.327], [2.234, 0.411, 12.865], [7.749, 8.847, 8.986], [1.558, 4.171, 14.018], [5.058, 1.211, 10.461], [1.73, 7.552, 11.536], [9.06, 3.06, 6.772], [9.16, 4.525, 7.416], [2.323, 1.757, 8.643], [10.364, 3.966, 11.363], [7.869, 3.047, 14.227], [2.034, 6.194, 10.745], [2.502, 4.258, 5.413], [5.231, 5.897, 5.635], [8.734, 7.836, 9.793], [9.518, 2.906, 14.597], [0.892, 1.212, 9.164], [1.892, 6.64, 9.205], [6.186, 7.406, 11.46], [0.699, 2.803, 14.106], [6.396, 6.218, 6.779], [4.219, 8.443, 13.674], [6.425, 4.864, 7.716], [9.197, 1.808, 7.805], [5.604, 3.601, 20.812], [5.918, 7.503, 7.635], [6.14, 3.351, 7.139], [2.119, 2.193, 7.09], [5.834, 2.175, 8.209], [2.987, 2.773, 9.745], [3.899, 4.96, 6.063], [3.33, 7.121, 13.669], [10.445, 3.09, 5.832], [4.702, 3.563, 6.39], [5.745, 6.376, 20.437], [3.046, 1.568, 12.092], [1.1, 4.957, 11.109], [0.207, 2.738, 12.412], [5.927, 5.817, 11.783], [3.939, 2.276, 10.99], [4.807, 3.522, 11.5], [8.906, 0.901, 10.271], [7.493, 2.953, 6.257], [4.171, 4.783, 13.609], [7.78, 7.372, 11.063], [10.015, 8.529, 10.513], [1.39, 1.241, 13.999], [9.209, 6.753, 8.623], [0.376, 6.528, 6.805], [5.028, 0.92, 8.874], [5.647, 4.572, 18.022], [9.854, 1.72, 9.288], [5.696, 10.062, 8.374], [9.309, 6.097, 7.175], [1.32, 4.409, 7.786], [4.527, 5.017, 12.093], [7.415, 9.998, 22.618], [9.097, 8.456, 20.772], [2.162, 2.262, 24.384], [5.666, 3.634, 22.908], [5.494, 10.459, 17.144], [7.733, 9.762, 16.167], [3.917, 6.217, 24.011], [2.112, 8.597, 20.737], [2.165, 3.632, 22.911], [9.355, 9.473, 17.393], [9.165, 8.884, 22.911], [8.699, 7.731, 18.188], [5.668, 5.072, 24.435], [6.224, 8.524, 16.466], [0.383, 7.724, 20.186], [7.414, 7.472, 22.427], [0.417, 6.219, 24.011], [0.412, 7.471, 22.427], [9.165, 7.514, 24.384], [5.712, 8.971, 20.75], [4.125, 7.475, 20.196], [5.667, 10.322, 24.434], [2.022, 0.011, 19.177], [8.037, 5.646, 19.352], [0.781, 7.081, 18.117], [0.089, 5.697, 20.034], [2.162, 7.512, 24.386], [0.858, 2.732, 15.938], [2.164, 8.883, 22.912], [7.417, 6.219, 24.01], [3.91, 7.471, 22.428], [3.707, 0.726, 20.104], [0.416, 0.97, 24.009], [0.415, 9.997, 22.621], [7.123, 1.182, 17.232], [2.49, 0.733, 17.397], [0.862, 1.616, 19.635], [7.424, 4.598, 14.308], [0.412, 2.22, 22.425], [3.434, 3.637, 16.047], [3.639, 9.046, 18.814], [9.709, 5.879, 18.12], [6.968, 3.962, 19.382], [9.165, 10.322, 24.434], [3.909, 2.22, 22.425], [3.96, 2.663, 20.272], [0.417, 4.748, 22.622], [2.166, 10.321, 24.435], [2.296, 3.663, 20.864], [5.663, 2.264, 24.38], [3.494, 6.116, 16.247], [7.292, 7.52, 19.98], [2.168, 5.071, 24.436], [3.916, 0.97, 24.009], [9.163, 2.264, 24.38], [3.916, 4.747, 22.621], [5.663, 7.513, 24.383], [9.166, 3.634, 22.909], [3.066, 3.356, 18.493], [7.416, 0.97, 24.007], [3.915, 9.996, 22.621], [9.04, 3.342, 20.671], [8.923, 4.986, 16.408], [5.665, 8.884, 22.91], [5.312, 10.23, 19.129], [7.411, 2.223, 22.424], [5.853, 1.789, 18.975], [0.439, 3.6, 20.088], [9.167, 5.072, 24.434], [10.538, 3.872, 18.101], [7.416, 4.749, 22.619], [7.786, 10.4, 18.755], [8.038, 2.926, 18.018], [8.995, 0.886, 20.553], [3.426, 6.088, 18.959], [2.407, 2.508, 16.942], [9.552, 2.906, 16.735], [2.295, 8.071, 16.688], [4.785, 8.707, 15.148], [7.595, 2.437, 12.756], [3.951, 4.909, 17.644], [1.157, 6.667, 14.968], [0.297, 9.5, 18.892], [7.405, 3.811, 10.841], [9.038, 6.698, 14.431], [2.787, 5.504, 14.613], [10.288, 8.671, 15.808], [9.414, 1.117, 16.988], [7.289, 2.228, 15.483], [5.547, 8.285, 12.667], [10.427, 8.398, 13.19], [9.081, 0.678, 12.414]]}, "run_times": ["melt and quench of 2 cells with the learned potential PET-MAD, 64 runs (164 atoms): 3,334 to 6,077 s each on 4 vCPUs (AMD EPYC).", "r²SCAN relaxation, 127 runs (164 atoms): 115 to 1,108 s each on 16 vCPUs (AMD EPYC, Intel Xeon).", "HSE06 single point, 4 runs (164 atoms): 477 to 693 s each on 16 vCPUs (AMD EPYC)."]}